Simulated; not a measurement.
{"formula": "Na2PuBr6", "space_group": "Pnnm", "property": "band gap", "method": {"name": "HSE06, without phonons or spin–orbit coupling", "program": "dft", "known_error": "We have no test on such magnets, and in our tests on four magnetic dioxides of actinides HSE06 missed the measured gap by 0.3 eV on average."}, "notes": ["The least direct gap is taken within one spin.", "HSE06's band edges were sought on its k-mesh, at points where the ground state's bands lie at or near their edges, and where its own levels pointed to a narrower gap. So a place that symmetry doesn't fix is usually taken from those bands, and is only rough.", "Spin–orbit coupling, which is left out, splits a partly filled f shell, and may change this gap markedly.", "Coordinates of k are in the reciprocal axes of the conventional cell.", "The remaining notes are on the crystal's structure and ground state.", "A partly filled 5f shell has several states in r²SCAN, and a calculation can end in one that is up to 0.1 eV per atom above the lowest, with another gap and another ranking of the magnetic orders.", "r²SCAN puts the filled 5f levels of plutonium too high and the empty ones too low, so the real gap may be much wider than r²SCAN's, as it was by 1.5 to 2 eV in our tests of three dioxides.", "r²SCAN+rVV10 can choose the wrong magnetic order, or give one to a crystal that really has none."], "caution": "The crystal's structure or ground state is in some doubt; see the notes after the results.", "structure": {"cell": {"a": 6.462, "b": 7.314, "c": 12.168}, "sites": [["Na", "4e", 0, 0, 0.1745], ["Pu", "2c", 0, 0.5, 0], ["Br", "4g", 0.2404, 0.1878, 0], ["Br", "8h", 0.2438, 0.6692, 0.1567]], "relaxed_in": "r²SCAN+rVV10", "starting_structure": "a calculated one from the Alexandria database"}, "values": {"band_gap_eV": 2.15, "gap_type": "indirect, but nearly direct", "valence_top_at": "near k = (0.28, 0.47, 0.5)", "conduction_bottom_at": "zone-boundary point k = (0, 0.5, 0)", "least_direct_gap_eV": 2.17, "least_direct_gap_at": "near k = (0.28, 0.47, 0.5)", "band_gap_with_spin_orbit_eV": null}, "ground_state": {"method": "r²SCAN+rVV10", "program": "dft", "energy_above_hull_meV_per_atom": 0, "band_gap_eV": 0.93, "band_gap_with_spin_orbit_eV": 1.1, "magnetic_order": "ferromagnetic", "kind_of_order_is_decided_in_this_method": false}, "notes_on_the_results": {"notes": ["Both edges belong to the majority spin.", "HSE06 with spin–orbit coupling isn't set up here for magnets. The change that the coupling makes in r²SCAN+rVV10 would leave a gap of 2.32 eV, but what it does to this partly filled shell there needn't hold in HSE06.", "The remaining notes are on the crystal's structure and ground state.", "The ground state's moments on plutonium are the spins alone, without the orbital moments that spin–orbit coupling brings. The real moments on plutonium, and their order, may be quite different, or they may vanish.", "The magnetic order is undecided, since the lowest states are too close to rank with confidence."]}, "run_times": {"this_property": ["HSE06 single point with band energies, 2 runs (18 atoms, 18 k-points, bands at 7 k-points, spin-polarised): 8.1 to 11 min each on 32 vCPUs.", "PBEsol+U single point, 2 runs (18 atoms, 4 k-points, spin-polarised): 15 to 22 s each on 4 vCPUs (AMD EPYC).", "PBEsol+U search for the lowest filling of the orbitals (18 atoms, 4 k-points, spin-polarised, light settings): 1.7 min on 4 vCPUs (AMD EPYC).", "Together these used 10 vCPU-hours."]}}